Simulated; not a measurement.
{"formula": "Rb2Ba3Cu2Sb2S10", "space_group": "C2/m", "property": "Bader charges", "method": {"name": "r²SCAN+rVV10, with Bader's analysis of the density", "program": "our DFT code", "known_error": "In our tests on over 100 crystals, our DFT code's and VASP's mean charges of an element differed by 0.01 e in the median, and by about 0.3 e at most, in perchlorates, where our DFT code's match a calculation with all the electrons."}, "notes": ["Sites are numbered by element in the order of the structure's list, and are given only where an element's atoms differ by 0.05 e or more.", "A Bader charge is not an oxidation state: in a salt it's usually smaller, and in an alloy it also counts how the atoms share the space.", "Our own script averages the atoms' charges, and gives any maximum of the density on a bond between two like atoms of a non-metal or metalloid to those atoms.", "The values leave out spin–orbit coupling.", "The remaining notes are on the crystal's structure and ground state.", "r²SCAN+rVV10 puts Cu's and Ag's filled d levels too high, so such a compound's gap is typically 0.6 to 1.1 eV too narrow, and can close."], "values": {"mean_charges_e": {"Rb": 0.83, "Ba": 1.5, "Cu": 0.46, "Sb": 1.09, "S": -0.93}, "charges_of_unlike_sites_e": {"S1": -0.97, "S2": -0.7, "S3": -1.13}, "mean_basin_volumes_Å3": {"Rb": 26.6, "Ba": 25.8, "Cu": 13.1, "Sb": 24.6, "S": 27.9}}, "structure": {"cell": {"a": 15.878, "b": 7.344, "c": 9.257, "beta": 116}, "sites": [["Rb", "4i", 0.2895, 0, 0.066], ["Ba", "2a", 0, 0, 0], ["Ba", "4i", 0.1664, 0, 0.5098], ["Cu", "4h", 0, 0.2927, 0.5], ["Sb", "4i", 0.4331, 0, 0.7814], ["S", "4i", 0.3825, 0, 0.4919], ["S", "8j", 0.0653, 0.1464, 0.738], ["S", "8j", 0.1698, 0.2551, 0.2198]], "relaxed_in": "r²SCAN+rVV10", "starting_structure": "a calculated one from the Open Quantum Materials Database"}, "ground_state": {"method": "r²SCAN+rVV10", "program": "our DFT code", "energy_above_hull_meV_per_atom": 0, "magnetic_order": "none"}, "run_times": {"this_property": ["Our DFT code, r²SCAN+rVV10 single point with Bader charges (19 atoms, 100 k-points): 24 s on 16 vCPUs (AMD EPYC)."]}}